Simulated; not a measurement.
{"material": "amorphous AlN", "defect": "P in place of Al", "method": "These results are calculated by density functional theory, in the hybrid HSE06 unless a key names another functional. The film is modelled by 6 periodic cells, with no surface, which were chosen from 12 for a low energy and a wide gap. First the learned potential PET-MAD-S 1.6 quenched them from the melt at about 100 K/ps, with springs to keep hot anions from pairing. r²SCAN then aged each by keeping whichever of over 100 local disturbances lowered it, and r²SCAN+rVV10 relaxed it to zero stress. Plain r²SCAN then relaxed its atoms once more. Each site is a random Al atom of a cell. The film only relaxes about the defect, and isn't melted or annealed with it, so an impurity that was there during growth may be bonded otherwise. Our plane-wave PAW DFT code relaxed each charge at fixed volume and spin, first in r²SCAN (500 eV) from distorted starts and from the neighbouring charges' structures, and then in HSE06 (450 eV) from the best of those, at the k-point (¼, ¼, ¼), with Γ too for the band edges. Spin–orbit coupling and zero-point motion are left out. Charged cells have Kumagai and Oba's correction, and vertical levels that of Gake et al., both in our own code, with the film's dielectric constants from perturbation theory in r²SCAN, at Γ in one to three of its cells.", "known_error": "In our tests, mostly on vacancies, H and main-group guests in oxides and nitrides, a site's thermodynamic level in HSE06 moved by 0.05 eV in VASP at the same structures (root mean square), by 0.2 in a cell four times as large, and by 0.2 with 60% more starts, which moved a mean of six sites by 0.1. Most hardly moved, and a few by 1 eV or more. Those starts moved HSE06's vertical levels by 0.4 eV, and formation energies in both HSE06 and r²SCAN by 0.2, apart from two sites in Si₃N₄. Where we compared them, HSE06's gaps of such cells lay from about 1.5 eV under measured ones (SiO₂ and AlN) to about 1 over (Nb₂O₅), so whether a level near an edge is in a real film's gap isn't settled.", "check_against_measurements": "We found no measured level of an identified defect in an amorphous nitride. In HSE06, eleven vertical levels in amorphous oxides were 0.9 eV from measured absorption, photoemission and detrapping energies (root mean square), which misses our bar of 0.6, though an absorption also has the attraction that these leave out. The error in a change was 1.2 eV, against 2.1 for predicting none. HSE06's thermodynamic levels in two silicate glasses failed against redox potentials in melts: under 80% of pairs were in order, and changes were worse than predicting none. A melt compensates each charge and these cells don't, and the errors follow the defect's charge, by about 1 eV for each unit.", "definitions": "A level is the Fermi level at which two relaxed charges are equal in energy, whatever barrier lies between them. A vertical level keeps the atoms of its first charge, and has no attraction between electron and hole. Each method's edges are its own highest filled and lowest empty levels of the same cell with nothing added. They can be tail states, and they and the film's own traps can lie on the miscoordinated atoms that a fast quench leaves. U is the level at which a charge gains an electron less that at which it loses one. It is given only at sites where every carrier is on or beside the defect, and the spin on the P changes in both steps with no bond between anions made or broken, so its mean needn't be the difference of the mean levels. A carrier counts as spread if under about half of it lies in a sphere of 15 atoms' volume. So small a cell can't hold a shallow, hydrogen-like state. A state with no unpaired electron is spin-restricted. Each method has its own state of each charge, which is the lowest that it found, except that one with a spread carrier has to be 0.7 eV lower to count, and one with a carrier trapped elsewhere 0.5 eV. Charges that weren't tried can be lower, as the film itself can trap further carriers. A bond is any contact within 0.45 Å of the covalent radii's sum that no third atom bridges at over 80°. Formation energies have the Fermi level at the method's own valence edge, and exchange atoms with black P and fcc Al. They leave out what the glass itself gained, where undoing the defect shows a gain. If the P held all the change, its formal valence would be the charge plus 3. An atom's spin or share is that in its Voronoi cell.", "charges_tried": ["+2", "+1", "0", "−1"], "site": "3 of 6", "place_angstrom": [-0.01, 2.29, 3.28], "bonds_of_the_Al_that_was_there_in_r2scan": "N at 1.88, N at 1.92, N at 1.99, N at 2.06 Å", "the_host_cells_atoms_by_number_of_bonds_in_r2scan": {"Al": {"4": 52, "5": 2}, "N": {"3": 3, "4": 48, "5": 3}}, "structure_before_relaxing_made_from_the_r2scan_host": {"lattice_angstrom": [[10.705, 0.008, -0.05], [0.007, 10.596, -0.036], [-0.052, -0.034, 10.426]], "positions_angstrom": {"Al1": [0.18, 5.6, 6.19], "Al2": [9.74, 8.95, 0.03], "Al3": [0.81, 7.41, 4.49], "Al4": [8.64, 6.79, 5.51], "Al5": [7.85, 10.58, 8.71], "Al6": [9.98, 5.23, 3.28], "Al7": [3.62, 3.82, 0.92], "Al8": [7.0, 4.4, 2.62], "Al9": [1.84, 9.58, 0.05], "Al10": [10.07, 8.92, 7.12], "Al11": [5.59, 8.86, 8.34], "Al12": [6.46, 2.64, 7.84], "Al13": [5.96, 7.33, 3.9], "Al14": [3.19, 8.7, 2.7], "Al15": [0.47, 6.68, 9.17], "Al16": [4.3, 9.15, 5.43], "Al17": [2.91, 1.41, 4.51], "Al18": [7.41, 5.04, 7.98], "Al19": [2.12, 4.31, 3.84], "Al20": [10.33, 1.39, 9.77], "Al21": [5.8, 7.03, 6.64], "Al22": [6.03, 1.78, 0.34], "Al23": [1.86, 9.56, 5.66], "Al24": [9.73, 3.55, 8.34], "Al25": [4.44, 5.4, 8.62], "Al26": [6.27, 4.8, 10.29], "Al27": [8.94, 8.24, 2.96], "Al28": [2.64, 1.92, 9.81], "Al29": [7.32, 9.58, 5.58], "Al30": [3.19, 8.3, 8.06], "Al31": [1.85, 4.06, 8.41], "Al32": [8.57, 0.94, 3.85], "Al33": [0.53, 4.23, 0.77], "Al34": [9.81, 0.95, 6.47], "Al35": [3.13, 6.24, 6.01], "Al36": [1.28, 0.94, 7.89], "Al37": [5.68, 10.45, 3.06], "Al38": [5.76, 1.91, 4.73], "Al39": [8.4, 3.54, 5.39], "Al40": [3.64, 7.24, 0.07], "Al41": [3.62, 3.23, 6.63], "Al42": [4.62, 9.96, 0.2], "Al43": [8.93, 6.2, 0.75], "Al44": [4.25, 5.97, 2.02], "Al45": [0.58, 10.03, 2.76], "Al46": [4.13, 0.78, 7.37], "Al47": [8.62, 3.26, 1.11], "Al48": [0.91, 7.22, 1.64], "Al49": [5.06, 4.71, 4.13], "Al50": [3.23, 1.11, 2.06], "Al51": [6.83, 8.67, 0.51], "Al52": [8.11, 7.39, 8.66], "Al53": [8.48, 0.32, 1.46], "N54": [9.85, 3.17, 10.23], "N55": [0.58, 10.27, 6.71], "N56": [6.72, 3.4, 0.99], "N57": [0.59, 3.99, 2.74], "N58": [9.0, 1.91, 2.27], "N59": [4.45, 5.41, 0.15], "N60": [7.79, 5.81, 9.69], "N61": [6.46, 10.6, 1.27], "N62": [7.19, 8.9, 9.14], "N63": [4.9, 6.19, 5.27], "N64": [6.61, 1.32, 9.07], "N65": [4.46, 1.24, 3.45], "N66": [10.4, 7.02, 3.04], "N67": [0.54, 9.0, 1.15], "N68": [2.75, 3.11, 5.08], "N69": [5.2, 2.13, 6.54], "N70": [2.11, 7.81, 9.44], "N71": [4.82, 8.82, 3.64], "N72": [5.82, 8.92, 6.45], "N73": [8.43, 8.01, 1.15], "N74": [1.66, 8.97, 3.89], "N75": [5.11, 8.23, 0.43], "N76": [7.69, 7.96, 4.39], "N77": [6.9, 0.4, 4.43], "N78": [9.37, 5.09, 5.05], "N79": [5.91, 5.89, 2.78], "N80": [3.18, 10.01, 1.32], "N81": [4.1, 2.0, 0.57], "N82": [2.02, 3.67, 10.25], "N83": [10.42, 1.91, 7.93], "N84": [4.74, 7.16, 8.19], "N85": [9.12, 0.07, 10.19], "N86": [3.3, 0.11, 5.81], "N87": [2.81, 7.11, 1.82], "N88": [0.28, 5.02, 7.99], "N89": [6.64, 3.56, 4.31], "N90": [1.51, 1.14, 3.07], "N91": [8.14, 3.51, 7.27], "N92": [2.87, 8.1, 6.28], "N93": [10.35, 7.49, 5.97], "N94": [7.57, 6.6, 7.03], "N95": [9.39, 10.05, 2.99], "N96": [3.17, 4.89, 7.42], "N97": [8.66, 4.9, 2.04], "N98": [3.66, 4.38, 2.74], "N99": [1.35, 0.59, 9.76], "N100": [5.85, 4.27, 8.54], "N101": [9.58, 2.03, 4.94], "N102": [4.12, 9.98, 8.68], "N103": [2.76, 2.12, 7.95], "N104": [9.89, 8.01, 8.79], "N105": [0.11, 6.04, 0.43], "N106": [8.57, 10.18, 6.89], "N107": [1.65, 5.79, 4.98], "P108": [-0.01, 2.29, 3.28]}}, "gap_in_hse06_ev": 3.42, "gap_in_r2scan_ev": 2.65, "levels": [{"charges": "+2/+1", "above_valence_edge_in_hse06_ev": 2.11, "below_conduction_edge_in_hse06_ev": 1.32, "above_valence_edge_in_r2scan_ev": 1.34}, {"charges": "+1/0", "above_valence_edge_in_hse06_ev": 1.3, "below_conduction_edge_in_hse06_ev": 2.13, "above_valence_edge_in_r2scan_ev": 0.78}, {"charges": "0/−1", "above_valence_edge_in_hse06_ev": 2.54, "below_conduction_edge_in_hse06_ev": 0.88, "above_valence_edge_in_r2scan_ev": 1.86}, {"charges": "+2/0", "above_valence_edge_in_hse06_ev": 1.7, "below_conduction_edge_in_hse06_ev": 1.72, "above_valence_edge_in_r2scan_ev": 1.06}], "vertical_levels": [{"from_charge": "+1", "to_charge": "+2", "above_valence_edge_in_hse06_ev": 0.24, "below_conduction_edge_in_hse06_ev": 3.18}, {"from_charge": "+1", "to_charge": "0", "above_valence_edge_in_hse06_ev": 2.97, "below_conduction_edge_in_hse06_ev": 0.46}, {"from_charge": "0", "to_charge": "+1", "above_valence_edge_in_hse06_ev": -0.05, "below_conduction_edge_in_hse06_ev": 3.47, "notes_on_hse06": ["Here it lies within the valence band."]}, {"from_charge": "−1", "to_charge": "0", "above_valence_edge_in_hse06_ev": 1.31, "below_conduction_edge_in_hse06_ev": 2.11}], "u_by_charge_in_hse06_ev": {"+1": -0.81, "0": 1.25}, "states_in_hse06": [{"charge": "+2", "unpaired_electrons": 0, "lowest_of_the_charges_tried_at_fermi_levels": "below 1.70 eV", "formation_energy_in_r2scan_ev": 1.78, "correction_included_in_hse06_ev": 0.85, "bonds_of_the_added_P": "N at 1.65, N at 1.67, N at 1.73, N at 1.79 Å", "unpaired_electrons_tried_in_either_method": [0], "starts": {"HSE06": 1, "r²SCAN": 12}, "largest_force_ev_per_angstrom": 0.049, "relaxed_positions_of_atoms_that_moved_over_0.15_angstrom": {"Al33": [0.52, 4.23, 0.58], "Al41": [3.78, 3.27, 6.71], "Al49": [4.89, 4.57, 4.17], "Al50": [3.48, 1.18, 1.97], "N57": [0.45, 3.78, 3.01], "N58": [9.23, 1.93, 2.34], "N68": [3.24, 3.29, 4.98], "N90": [1.21, 1.24, 3.29], "N98": [3.49, 4.35, 2.6], "N101": [9.68, 2.05, 4.84]}}, {"charge": "+1", "unpaired_electrons": 1, "carriers": "on or beside the defect", "formation_energy_in_r2scan_ev": 3.12, "correction_included_in_hse06_ev": 0.19, "bonds_of_the_added_P": "N at 1.67, N at 1.69, N at 1.75 Å", "atoms_with_most_spin": [{"atom": "P108", "spin": 0.44}, {"atom": "N101", "spin": 0.21, "from_the_added_atom_angstrom": 2.7, "bonds": "Al at 1.77, Al at 1.80, Al at 1.84 Å"}, {"atom": "N90", "spin": 0.12, "from_the_added_atom_angstrom": 1.7, "bonds": "P at 1.67, Al at 1.98, Al at 2.02 Å"}], "unpaired_electrons_tried_in_either_method": [1], "starts": {"HSE06": 1, "r²SCAN": 15}, "largest_force_ev_per_angstrom": 0.03, "relaxed_positions_of_atoms_that_moved_over_0.15_angstrom": {"Al17": [3.14, 1.43, 4.64], "N58": [9.26, 1.96, 2.27], "N90": [1.35, 1.24, 2.68], "N101": [9.29, 1.99, 5.18], "P108": [0.11, 2.3, 3.03]}}, {"charge": "0", "unpaired_electrons": 0, "carriers": "on or beside the defect", "lowest_of_the_charges_tried_at_fermi_levels": "above 1.70 eV and below 2.54 eV", "formation_energy_in_r2scan_ev": 3.9, "bonds_of_the_added_P": "N at 1.73, N at 1.73, N at 1.83 Å", "other_minima": [{"uncorrected_energy_over_this_in_hse06_ev": 1.15, "unpaired_electrons": 2}], "unpaired_electrons_tried_in_either_method": [0, 2], "starts": {"HSE06": 2, "r²SCAN": 23}, "largest_force_ev_per_angstrom": 0.029, "relaxed_positions_of_atoms_that_moved_over_0.15_angstrom": {"Al17": [3.04, 1.49, 4.53], "Al20": [10.41, 1.46, 9.91], "Al32": [8.72, 1.0, 3.93], "Al33": [0.52, 4.25, 0.62], "Al34": [9.73, 0.94, 6.59], "Al41": [3.76, 3.26, 6.69], "Al49": [4.9, 4.56, 4.16], "N57": [0.59, 3.85, 2.66], "N58": [9.24, 1.95, 2.29], "N68": [3.17, 3.27, 4.98], "N101": [9.34, 2.01, 5.23], "P108": [0.34, 2.21, 2.21]}}, {"charge": "−1", "unpaired_electrons": 1, "carriers": "on or beside the defect", "lowest_of_the_charges_tried_at_fermi_levels": "above 2.54 eV", "formation_energy_in_r2scan_ev": 5.76, "correction_included_in_hse06_ev": 0.12, "bonds_of_the_added_P": "N at 1.68, N at 1.74 Å", "atoms_with_most_spin": [{"atom": "P108", "spin": 0.57}, {"atom": "N90", "spin": 0.1, "from_the_added_atom_angstrom": 1.7, "bonds": "P at 1.68, Al at 1.94, Al at 1.95, Al at 2.35 Å"}], "other_minima": [{"uncorrected_energy_over_this_in_hse06_ev": 0.2, "unpaired_electrons": 1}], "unpaired_electrons_tried_in_either_method": [1], "starts": {"HSE06": 2, "r²SCAN": 28}, "largest_force_ev_per_angstrom": 0.015, "relaxed_positions_of_atoms_that_moved_over_0.15_angstrom": {"Al17": [3.19, 1.56, 4.53], "Al38": [5.93, 1.87, 4.76], "Al41": [3.82, 3.29, 6.73], "Al49": [4.92, 4.55, 4.19], "Al50": [3.45, 1.13, 2.04], "Al53": [8.33, 0.27, 1.44], "N56": [6.59, 3.55, 0.96], "N58": [8.27, 1.88, 2.19], "N61": [6.36, 10.46, 1.22], "N65": [4.64, 1.25, 3.43], "N68": [3.31, 3.35, 5.0], "N90": [1.85, 1.33, 3.13], "N101": [9.29, 2.0, 5.15], "P108": [0.54, 2.2, 2.52]}}]}